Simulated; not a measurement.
{"formula": "Mg6Ga3Sn", "space_group": "P2_1/c", "property": "Bader charges", "method": {"name": "r²SCAN, with Bader's analysis of the density", "program": "our DFT code", "known_error": "In our tests on over 100 crystals, our DFT code's and VASP's mean charges of an element differed by 0.01 e in the median, and by about 0.3 e at most, in perchlorates, where our DFT code's match a calculation with all the electrons."}, "notes": ["Sites are numbered by element in the order of the structure's list, and are given only where an element's atoms differ by 0.05 e or more.", "A Bader charge is not an oxidation state: in a salt it's usually smaller, and in an alloy it also counts how the atoms share the space.", "Our own script averages the atoms' charges, and gives any maximum of the density on a bond between two like atoms of a non-metal or metalloid to those atoms.", "Electrons between the atoms, as in an electride, count as an atom's unless the density has a maximum there.", "The values leave out spin–orbit coupling."], "caution": "The crystal's structure or ground state is in some doubt; see the notes after the results.", "structure": {"cell": {"a": 8.241, "b": 5.748, "c": 12.083, "beta": 131.83}, "sites": [["Mg", "4e", 0.0924, 0.2599, 0.7411], ["Mg", "4e", 0.213, 0.0966, 0.5488], ["Mg", "4e", 0.4042, 0.5923, 0.5961], ["Ga", "2a", 0, 0, 0], ["Ga", "4e", 0.2302, 0.7012, 0.2372], ["Sn", "2d", 0.5, 0, 0.5]], "relaxed_in": "r²SCAN", "starting_structure": "a calculated one from the Alexandria database"}, "values": {"mean_charges_e": {"Mg": 1.42, "Ga": -2.13, "Sn": -2.14}, "charges_of_unlike_sites_e": {"Ga1": -2.28, "Ga2": -2.05}, "mean_basin_volumes_Å3": {"Mg": 8.5, "Ga": 38.9, "Sn": 45.4}}, "ground_state": {"method": "r²SCAN", "program": "our DFT code", "energy_above_hull_meV_per_atom": 122, "magnetic_order": "none"}, "notes_on_the_results": {"notes": ["The remaining notes are on the crystal's structure and ground state.", "The crystal's relaxation moved far from the starting structure."]}, "run_times": {"this_property": ["Our DFT code, r²SCAN single point with Bader charges (20 atoms, 216 k-points): 16 s on 16 vCPUs (AMD EPYC)."]}}